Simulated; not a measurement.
{"formula": "Ni13Pt3", "space_group": "Amm2", "property": "electric field gradients and quadrupole couplings", "method": {"name": "r²SCAN", "program": "our DFT code", "known_error": "These runs use our DFT code's usual PAW data, as the ground state did."}, "notes": ["The gradients are for atoms at rest. Vzz is the tensor's principal value of largest size. A coupling is the size of eQVzz/h, for the isotope's tabulated quadrupole moment Q (Stone, IAEA, INDC(NDS)-0833, 2021). A site's number counts its element's sites in the structure's order.", "Spin–orbit coupling is left out, which can move the gradients at and beside Pt. In our tests it moved some heavy elements' by next to nothing, and Bi's in Bi₂Se₃ by over half.", "The gradients are those of the magnetic state, whose order, uneven filling of the orbitals or slight distortion can give a site a gradient or an asymmetry that the structure's symmetry forbids. Where it makes a site's atoms differ, the largest is given. An NQR line leaves out the hyperfine field of that order, which would split it.", "The remaining notes are on the crystal's structure and ground state.", "r²SCAN can give a metal moments that are too large, or that the real one lacks, and can choose the wrong order."], "caution": "Some of these results are doubtful; see the notes after them.", "values": {"sites": {"Ni1": {"Vzz_1e21_V_per_m2": -0.42, "asymmetry": 0.03, "isotope": "61Ni", "quadrupole_coupling_size_MHz": 1.63, "highest_NQR_line_MHz": 0.816}, "Ni2": {"Vzz_1e21_V_per_m2": 1.36, "asymmetry": 0.99, "isotope": "61Ni", "quadrupole_coupling_size_MHz": 5.32, "highest_NQR_line_MHz": 3.06}, "Ni3": {"Vzz_1e21_V_per_m2": 0.72, "asymmetry": 0.24, "isotope": "61Ni", "quadrupole_coupling_size_MHz": 2.81, "highest_NQR_line_MHz": 1.42}, "Ni4": {"Vzz_1e21_V_per_m2": -1.18, "asymmetry": 0.94, "isotope": "61Ni", "quadrupole_coupling_size_MHz": 4.63, "highest_NQR_line_MHz": 2.64}, "Ni5": {"Vzz_1e21_V_per_m2": 1.4, "asymmetry": 0.32, "isotope": "61Ni", "quadrupole_coupling_size_MHz": 5.47, "highest_NQR_line_MHz": 2.78}, "Ni6": {"Vzz_1e21_V_per_m2": 2.19, "asymmetry": 0.57, "isotope": "61Ni", "quadrupole_coupling_size_MHz": 8.58, "highest_NQR_line_MHz": 4.52}, "Ni7": {"Vzz_1e21_V_per_m2": 1.63, "asymmetry": 0.16, "isotope": "61Ni", "quadrupole_coupling_size_MHz": 6.39, "highest_NQR_line_MHz": 3.21}, "Pt1": {"Vzz_1e21_V_per_m2": 3.2, "asymmetry": 0.88, "Vzz_axis": "along b"}, "Pt2": {"Vzz_1e21_V_per_m2": 3.98, "asymmetry": 0.75, "Vzz_axis": "at 80° to its shortest bond (to Ni)"}}}, "structure": {"cell": {"a": 7.168, "b": 7.147, "c": 7.233}, "sites": [["Ni", "2a", 0, 0, 0], ["Ni", "2a", 0, 0, 0.4829], ["Ni", "2b", 0.5, 0, 0.4876], ["Ni", "4c", 0.2464, 0, 0.2478], ["Ni", "4d", 0, 0.2404, 0.2417], ["Ni", "4e", 0.5, 0.2472, 0.2486], ["Ni", "8f", 0.2437, 0.2488, 0.4915], ["Pt", "2b", 0.5, 0, 0.0054], ["Pt", "4c", 0.243, 0, 0.7376]], "relaxed_in": "r²SCAN", "starting_structure": "a calculated one from the Alexandria database"}, "ground_state": {"method": "r²SCAN", "program": "our DFT code", "energy_above_hull_meV_per_atom": 23, "magnetic_order": "ferromagnetic"}, "notes_on_the_results": {"notes": ["By Löwdin's projections in our DFT code, Pt1's d orbitals hold 9.03 electrons, and dxy + dx²−y² − (dxz + dyz)/2 − dz² is −0.02, with z along the axis of Vzz; Pt2's d orbitals hold 9.06 electrons, and dxy + dx²−y² − (dxz + dyz)/2 − dz² is −0.02, with z along the axis of Vzz. These counts move charge from anions to cations, so they compare only between sites with like neighbours, and to about 0.03 electron. A positive imbalance makes Vzz more positive, but uneven p orbitals, which aren't counted, often outweigh it.", "The gradient at Pt1 and Pt2 is what is left of large parts that cancel.", "The gradient at Ni1, Ni2, Ni3, Ni4, Ni5, Ni6 and Ni7 is less sure than the known error says. In our repeats of gradients over 0.3 × 10²¹ V/m² that passed our other checks, our DFT code's and VASP's sizes differed by over a quarter at 17 of 48 sites of Ni, against 4% of the sites of most other elements.", "At Ni1, Ni2, Ni3, Ni4, Ni5, Ni6 and Ni7, a coarser mesh of k-points may change the gradient by up to a quarter, or by 0.04 × 10²¹ V/m² where it is small.", "We haven't compared a gradient at Pt1 and Pt2 with measurement, so the known error doesn't cover it.", "Where the asymmetry is near 1, Vzz's sign and axis say little."]}, "run_times": {"this_property": ["Our DFT code, r²SCAN single point with electric field gradients (16 atoms, 972 k-points, spin-polarised): 4.0 min on 16 vCPUs (Intel Xeon).", "Our DFT code, r²SCAN single point with electric field gradients on a coarser k-mesh as a check (16 atoms, 500 k-points, spin-polarised): 4.2 min on 16 vCPUs (Intel Xeon).", "Our DFT code, r²SCAN single point (16 atoms, 500 k-points, spin-polarised): 3.8 min on 16 vCPUs (AMD EPYC).", "Together these used 3.2 vCPU-hours."]}}